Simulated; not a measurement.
{"what": "The least recoil energy that knocks GeH off a surface, as in sputtering and in the ion step of plasma atomic layer etching", "surface": "Ge(100)-(2×1), with one H on each dimer atom", "kick": "It's given to the group GeH, led by its Ge, 50° from the outward normal, towards one azimuth that was drawn at random from those with no atom straight ahead.", "series": "Other records change the material, its ending, the modifier, its coverage, the kicked atoms or the angle.", "method": "Born–Oppenheimer molecular dynamics in plane-wave PAW DFT, with r²SCAN in VASP, a cutoff of 400 eV and no dipole correction. It has a shifted 2×2 mesh, Gaussian smearing of 0.08 eV, whose free energy it follows, and the PAW files Ge and H.", "search": "The kicked atoms are given one common velocity, and the rest start still, at 0 K. Velocity Verlet moves them on VASP's forces, with no thermostat and a time step that keeps each move under about 0.1 Å. As bonds stretch, the electrons are solved again from spin-polarised starts, and a lower state is taken. A trial near the threshold then goes back to about where that state became the lower. The energy that it still gains is added to the outward motion of the kicked atoms and their ligands. A trial ends once the leading atom has turned back, or has come clear, with whatever it carries, by 2.5 Å more than the covalent radii's sum and at least 4 Å, or by 0.8 Å less once it's over the whole slab and pulled by under 0.2 eV/Å. One that does neither in 1.6 ps or 700 steps, or that nears the slab's next image, counts as not leaving. One that is clear counts as leaving if it has energy to spare. That is its kinetic energy along the normal, less the binding that remains and the numerical drift of the total energy, of which a hot molecule, or one with atoms that weren't kicked, is charged only its rise's share. The binding comes from the slab and the fragment calculated apart, each neutral and as it stands. Kicks are tried until one that takes it off and one that doesn't lie within 6%. That assumes that a stronger kick never does less, which can fail where the atom runs into others or can take them with it. Where that seemed likely, a weaker kick was tried too.", "limits": "This is one site and one direction, and counts only the first flight. What leaves is taken to be neutral, and the electrons stay in their lowest state that was found. Their total spin is free to change, which a real flight may be too quick for, and would then cost more. There are no vibrations, which would spread the threshold, and no spin–orbit coupling, which would lower it for a heavy open-shell atom. It isn't the ion energy at which sputtering begins, since an ion passes on only part of its energy, and that has to be turned outwards.", "check_against_measurements": "Three thresholds in r²SCAN were checked against electron-beam damage. A threshold's largest part is the energy to free an atom, which was checked by 24 elements' cohesive energies, without zero-point or spin–orbit terms. In r²SCAN those are a mean of 0.36 eV (6%) off, and the differences between elements 0.51 eV (25%), of which 94% have the right sign. The three thresholds meet the marks that were set beforehand, but those differences miss theirs, of 20%, so a comparison between elemental solids is rough. Ge's own cohesive energy is 3.89 eV, 0.8% over its sublimation enthalpy at 298 K (CODATA, 1989). Its bonds to other elements weren't checked.", "slab": "Ge₅₆H₂₄, over 128 Å². The slab was cut from the bulk crystal, with 7 atomic layers and an H-capped back. The lowest 2 layers and their H are held. Its lattice is r²SCAN+rVV10's, from our DFT code. Its free atoms were relaxed in r²SCAN in VASP, to a largest force of 0.04 eV/Å.", "threshold_in_r²SCAN": {"eV": 10.3, "between_eV": [10.26, 10.53], "found": "where the spare energy vanishes, by interpolation", "the_Ge_leaves_just_above_it_as": "GeH", "ratio_to_the_frozen_removal_energy": 1.76, "note": "After a kick of 10.26 eV, GeH comes clear, but too slowly along the normal to get away. It then still has 3.1 eV of sideways motion, and wasn't followed further, so it might bounce off, and a kick under this threshold remove it in the end."}, "the_kicked_atoms": {"about": "In r²SCAN, before the kick. Bonds are judged by distance, up to 1.25 times the covalent radii's sum, but none is counted between a compound's cations, and only one for an H on a non-metal. Bader's charges scatter by about 0.1 e between like atoms, and divide a bond between the host's own atoms unreliably.", "kicked_mass_Da": 73.6, "depth_of_the_Ge_under_the_highest_atom_Å": 1.45, "bonds_to_the_rest_Å": {"Ge–Ge": [2.45, 2.45, 2.5]}, "bonds_within_the_group_Å": {"Ge–H": [1.55]}, "Bader_charges_e": {"the_kicked_Ge": 0.28, "the_whole_group": 0.0, "mean_of_the_atoms_that_hold_it": {"Ge": 0.09}}, "the_slab's_gap_on_these_k_points_eV": 1.39}, "frozen_removal_energy": {"about": "The energy to take the kicked atoms far away with every atom frozen, theirs and the slab's, as single points on the r²SCAN structure. The slab and the free atoms are each neutral, and each the lowest that a few starting spins led to. The other methods start from r²SCAN's electronic states, and only rVV10 has long-range dispersion. Nothing relaxes, so it's more than a desorption energy.", "eV": {"r²SCAN": 5.84, "r²SCAN+rVV10": 6.01, "PBEsol": 5.84, "RPBE": 4.89, "HSE06": 5.93}, "the_methods": "agree that it costs energy", "spread_eV": 1.12, "spread_%_of_r²SCAN's": 19.1, "moments_in_r²SCAN_μB": {"free GeH": 1, "the slab that is left": 1.0}}, "trials_in_r²SCAN": [{"kick_eV": 9.657, "outcome": "the Ge turned back", "kicked_atoms_that_the_Ge_left_behind": ["H"], "after_fs": 319, "steps_calculated": 314, "highest_rise_of_the_group's_centre_Å": 3.37, "gained_by_changes_of_spin_state_eV": 0.04, "drift_of_the_total_energy_%_of_the_kick": -0.3}, {"kick_eV": 10.26, "outcome": "GeH comes clear, but would fall back", "after_fs": 373, "steps_calculated": 314, "highest_rise_of_the_group's_centre_Å": 4.52, "kinetic_energy_along_the_normal_eV": 0.04, "binding_that_remains_eV": 0.06, "spare_eV": -0.02, "gained_by_changes_of_spin_state_eV": 0.01, "drift_of_the_total_energy_%_of_the_kick": -0.1}, {"kick_eV": 10.53, "outcome": "GeH leaves", "after_fs": 247, "steps_calculated": 230, "highest_rise_of_the_group's_centre_Å": 4.16, "kinetic_energy_along_the_normal_eV": 0.53, "binding_that_remains_eV": 0.08, "spare_eV": 0.45, "gained_by_changes_of_spin_state_eV": 0.05, "drift_of_the_total_energy_%_of_the_kick": 0.1}, {"kick_eV": 10.91, "outcome": "GeH leaves", "after_fs": 236, "steps_calculated": 227, "highest_rise_of_the_group's_centre_Å": 4.25, "kinetic_energy_along_the_normal_eV": 0.69, "binding_that_remains_eV": 0.07, "spare_eV": 0.62, "gained_by_changes_of_spin_state_eV": 0.01, "drift_of_the_total_energy_%_of_the_kick": -0.2}, {"kick_eV": 13.2, "outcome": "GeH leaves", "after_fs": 194, "steps_calculated": 211, "highest_rise_of_the_group's_centre_Å": 4.76, "kinetic_energy_along_the_normal_eV": 1.67, "binding_that_remains_eV": 0.06, "spare_eV": 1.62, "gained_by_changes_of_spin_state_eV": 0.04, "drift_of_the_total_energy_%_of_the_kick": -0.1}], "the_slowest_flight_that_left": {"about": "In r²SCAN, after the kick of 10.53 eV. The rise, the kinetic energy and the pull are along the normal, for the centre of mass of the kicked atoms with any ligands that hung on them, less any that have broken away. Their moment is that within the PAW spheres, which hold only part of it.", "columns": ["fs", "rise_Å", "kinetic_energy_eV", "the_cell's_potential_energy_eV", "pull_back_eV_per_Å", "moment_μB"], "rows": [[16.92, 0.55, 3.5, 1.85, 2.68, 0.0], [33.47, 1.0, 2.2, 4.07, 2.73, 0.0], [58.32, 1.52, 1.31, 4.77, 1.2, 0.03], [87.01, 2.01, 0.98, 5.7, 0.31, 0.28], [120.03, 2.51, 0.8, 5.88, 0.52, 0.26], [156.65, 3.0, 0.67, 6.31, 0.19, 0.32], [194.92, 3.52, 0.7, 6.38, 0.26, 0.32], [234.34, 4.01, 0.54, 6.09, 0.11, 0.35]], "hardest_pull_eV_per_Å": 3.01, "at_a_rise_of_Å": 0.81, "as_GeH_comes_clear": {"angle_from_the_normal_deg": 67, "kinetic_energy_of_its_sideways_motion_eV": 3.04, "kinetic_energy_of_its_rotation_and_vibration_eV": 0.0, "kinetic_energy_of_the_slab_eV": 0.77, "largest_move_of_an_atom_of_the_slab_Å": 0.95}}, "tests_of_the_method": {"The frozen removal energy in r²SCAN on a Γ-centred 3×3 mesh": {"eV": 5.85, "difference_eV": 0.0, "difference_%": 0.1}}, "structure": {"about": "In Å, with atoms counted from 0.", "cell": [[11.313, 0.0, 0.0], [0.0, 11.313, 0.0], [0.0, 0.0, 24.7]], "symbols": ["Ge", "Ge", "Ge", "Ge", "Ge", "Ge", "Ge", "Ge", "Ge", "Ge", "Ge", "Ge", "Ge", "Ge", "Ge", "Ge", "Ge", "Ge", "Ge", "Ge", "Ge", "Ge", "Ge", "Ge", "Ge", "Ge", "Ge", "Ge", "Ge", "Ge", "Ge", "Ge", "Ge", "Ge", "Ge", "Ge", "Ge", "Ge", "Ge", "Ge", "Ge", "Ge", "Ge", "Ge", "Ge", "Ge", "Ge", "Ge", "Ge", "Ge", "Ge", "Ge", "Ge", "Ge", "Ge", "Ge", "H", "H", "H", "H", "H", "H", "H", "H", "H", "H", "H", "H", "H", "H", "H", "H", "H", "H", "H", "H", "H", "H", "H", "H"], "positions": [[8.485, 5.657, 2.937], [0.0, 8.485, 2.937], [8.485, 0.0, 2.937], [0.0, 2.828, 2.937], [2.828, 5.657, 2.937], [5.657, 8.485, 2.937], [2.828, 0.0, 2.937], [5.657, 2.828, 2.937], [9.899, 4.243, 4.352], [1.414, 7.071, 4.352], [9.899, 9.899, 4.352], [1.414, 1.414, 4.352], [4.243, 4.243, 4.352], [7.071, 7.071, 4.352], [4.243, 9.899, 4.352], [7.071, 1.414, 4.352], [0.023, 5.634, 5.76], [2.851, 8.463, 5.762], [11.29, 0.024, 5.762], [2.806, 2.851, 5.76], [5.633, 5.68, 5.761], [8.463, 8.508, 5.76], [5.679, 11.291, 5.761], [8.509, 2.805, 5.761], [1.415, 4.243, 7.26], [4.242, 7.072, 7.263], [1.414, 9.9, 7.09], [4.242, 1.415, 7.091], [7.07, 4.242, 7.089], [9.899, 7.071, 7.089], [7.069, 9.899, 7.261], [9.897, 1.414, 7.264], [2.828, 5.657, 8.731], [5.656, 8.487, 8.73], [2.827, 0.001, 8.461], [5.657, 2.83, 8.46], [8.483, 5.658, 8.459], [0.0, 8.487, 8.459], [8.483, -0.001, 8.731], [11.312, 2.831, 8.728], [4.326, 4.158, 10.028], [7.154, 6.987, 10.028], [4.158, 9.986, 10.029], [6.986, 1.501, 10.028], [9.815, 4.331, 10.027], [1.33, 7.158, 10.028], [9.983, 9.815, 10.028], [1.496, 1.33, 10.027], [6.186, 5.126, 11.296], [9.016, 7.954, 11.295], [5.127, 0.532, 11.298], [7.955, 3.361, 11.294], [10.784, 6.189, 11.296], [2.299, 9.016, 11.298], [0.53, 10.783, 11.295], [3.358, 2.297, 11.294], [7.637, 4.808, 2.007], [9.334, 6.505, 2.007], [0.848, 9.334, 2.007], [10.465, 7.637, 2.007], [7.639, 10.467, 2.0], [9.331, 0.846, 2.0], [10.467, 1.982, 2.0], [0.846, 3.674, 2.0], [1.982, 4.811, 2.0], [3.674, 6.503, 2.0], [4.811, 7.639, 2.0], [6.503, 9.331, 2.0], [1.98, 10.465, 2.007], [3.677, 0.848, 2.007], [4.808, 1.98, 2.007], [6.505, 3.677, 2.007], [5.802, 5.512, 12.744], [8.632, 8.341, 12.743], [5.509, 0.148, 12.746], [8.336, 2.976, 12.743], [11.166, 5.804, 12.745], [2.681, 8.632, 12.747], [0.145, 11.168, 12.743], [2.974, 2.684, 12.742]], "held_atoms": [0, 1, 2, 3, 4, 5, 6, 7, 8, 9, 10, 11, 12, 13, 14, 15, 56, 57, 58, 59, 60, 61, 62, 63, 64, 65, 66, 67, 68, 69, 70, 71], "kicked_atoms": [48, 72], "direction_of_the_kick": [-0.254, 0.723, 0.643], "moves_of_over_0.2_Å_by_the_end_of_the_trial_at_10.53_eV": {"Ge 35": [-0.02, 0.15, 0.18], "Ge 36": [-0.12, 0.07, 0.18], "Ge 40": [0.31, 0.36, 0.24], "Ge 41": [-0.29, -0.11, 0.24], "Ge 48": [-2.53, 6.79, 4.16], "Ge 51": [0.22, -0.22, 0.14], "Ge 55": [0.11, 0.24, 0.13], "H 72": [-1.91, 7.03, 4.33], "H 75": [0.66, -0.64, -0.26], "H 77": [0.29, 0.46, -0.03]}}, "run_times": ["r²SCAN relaxation in VASP (80 atoms): 733 s on 32 vCPUs (Intel Xeon).", "single point in VASP (r²SCAN), 8 runs (78 to 80 atoms): 92 to 709 s each on 32 vCPUs (AMD EPYC, Intel Xeon).", "single points of a free atom or molecule in VASP, in several spin states (r²SCAN), 5 runs (2 atoms): 51 to 125 s each on 16 vCPUs (AMD EPYC, Intel Xeon).", "a leg of a r²SCAN trajectory in VASP, 29 runs (80 atoms): 931 to 6,028 s each on 32 vCPUs (AMD EPYC, Intel Xeon).", "single points in VASP (r²SCAN, r²SCAN+rVV10, PBEsol, RPBE), 2 runs (78 to 80 atoms): 230 to 2,042 s each on 32 vCPUs (AMD EPYC, Intel Xeon).", "single points of a free atom or molecule in VASP, in several spin states (r²SCAN, r²SCAN+rVV10, PBEsol, RPBE) (2 atoms): 85 s on 16 vCPUs (AMD EPYC).", "r²SCAN single point in VASP, with Bader's charges by critic2 (80 atoms): 249 s on 32 vCPUs (AMD EPYC).", "single points in VASP (r²SCAN, HSE06), 2 runs (78 to 80 atoms): 596 to 1,907 s each on 32 vCPUs (AMD EPYC, Intel Xeon).", "single points of a free atom or molecule in VASP, in several spin states (r²SCAN, HSE06) (2 atoms): 76 s on 16 vCPUs (AMD EPYC)."]}